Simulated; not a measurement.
{"formula": "Sr3Ce2HfP6", "space_group": "C2/m", "property": "spin–orbit splittings at the band edges", "method": {"name": "r²SCAN with spin–orbit coupling", "program": "dft", "known_error": "In our tests on 11 semiconductors with no atom heavier than tellurium, r²SCAN's split-off energies were typically 5% under the measured ones (in Carrier and Wei, arXiv:cond-mat/0403409), while its gaps are usually too narrow, and its spin splittings have had only one test against measurement (Sakano et al., arXiv:1205.3005)."}, "notes": ["The bands, and so the gap, were made self-consistent with spin–orbit coupling, with no atom moved.", "The crystal has an inversion, which with time reversal keeps every level twofold, so no band's spins are split.", "Coordinates of k are in the reciprocal axes of the conventional cell.", "The remaining notes are on the crystal's structure and ground state.", "r²SCAN leaves the 4f electron of trivalent Ce at the Fermi level, which can make an insulator a metal. A partly filled 4f shell has several states in r²SCAN, and a calculation can end in one that is up to 0.1 eV per atom above the lowest."], "caution": "The crystal's structure or ground state is in some doubt; see the notes after the results.", "values": {"r²SCAN_gap_without_the_coupling_eV": 0.67, "r²SCAN_gap_with_the_coupling_eV": 0.65, "valence_top_at": "Γ", "conduction_bottom_at": "near k = (0.65, 0.02, −0.38)", "valence_spin_splitting_meV": 0, "valence_spin_splitting_coefficient_α_eV_Å": 0, "conduction_spin_splitting_meV": 0, "conduction_spin_splitting_coefficient_α_eV_Å": 0}, "structure": {"cell": {"a": 7.104, "b": 12.306, "c": 7.289, "beta": 109}, "sites": [["Sr", "2a", 0, 0, 0], ["Sr", "4g", 0, 0.3315, 0], ["Ce", "4h", 0, 0.1663, 0.5], ["Hf", "2d", 0, 0.5, 0.5], ["P", "4i", 0.2531, 0, 0.7149], ["P", "8j", 0.2309, 0.3405, 0.7144]], "relaxed_in": "r²SCAN+rVV10", "starting_structure": "a calculated one from the Alexandria database"}, "ground_state": {"method": "r²SCAN+rVV10", "program": "dft", "energy_above_hull_meV_per_atom": 10, "magnetic_order": "none"}, "notes_on_the_results": {"notes": ["Without the coupling, the valence edge at Γ has three levels within 154 meV. With it, the second pair of levels there lies 17 meV lower than the first, and the third 160 meV lower. The closest fit to one threefold level has a split-off energy of 26 meV. That doesn't count as a value, since unrelated levels can fit so small an energy by chance.", "Without the coupling, the conduction edge isn't a threefold level that lies clear of the other bands, so it gets no split-off energy.", "The remaining notes are on the crystal's structure and ground state.", "At its size, the gap in r²SCAN+rVV10 is typically 20 to 40% too narrow, by our tests, and can be under half the real one.", "Its Ce comes out tetravalent, with no moment, which is doubtful in a compound without N, O, F or Cl: in our tests Ce was trivalent in all 30 such compounds that had a gap and a measured structure, though most of their formulas ask for that. So the real crystal, if it exists, may have moments on Ce, and then a narrower gap or none, whatever the method's usual error."]}, "run_times": {"this_property": ["r²SCAN single point, 2 runs (12 atoms): 18 s (36 k-points) and 37 s (135 k-points) on 4 vCPUs (Intel Xeon).", "r²SCAN single point with band energies, 2 runs (12 atoms, 100 k-points): 12 s (bands at 151 k-points) and 13 s (bands at 35 k-points) on 16 vCPUs (Intel Xeon).", "r²SCAN+SOC single point with band energies (12 atoms, 60 k-points, with a search for the band edges over many further k-points): 24 s on 16 vCPUs (Intel Xeon).", "Together these used 17 vCPU-minutes."]}}